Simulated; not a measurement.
{"formula": "RhSnAs", "space_group": "P2_1/c", "property": "relaxed structure and formation energy", "method": {"name": "r²SCAN", "program": "dft", "known_error": "On compounds other than oxides and halides in our tests, it missed measured formation enthalpies by 0.06 eV per atom and volumes by 1.6% on average. Its competing phases and elements may have used any of our builds. Put on one zero, their energies agreed within 0.13 meV per atom in nine of ten, but about one magnetic run in fifty ended in another state."}, "notes": ["A learned potential took the relaxation's first steps, and DFT finished it. No distortion of lower symmetry was looked for, except any that an order of spins or orbitals brings, so the crystal may be unstable against one.", "The values with spin–orbit coupling rest on a further run, with no atom moved. All the others leave it out.", "The hull is built from a list of measured and predicted phases of these elements, in the same method. Most of those were relaxed by a learned potential and then loosely by DFT, which in a few left the potential's cell as it was.", "In our tests the cohesive energies of 22 transition metals missed by 0.4 eV per atom on average, and a compound carries its elements' errors in proportion.", "The states at the Fermi level are averaged over about 0.1 eV.", "The formation energy is relative to fcc Rh, grey Sn and black As (not its usual form).", "Our list of phases has no other structure of this formula, so none was compared.", "r²SCAN puts grey tin, the reference for Sn, about 0.1 eV per atom too far below white tin, the metal (against the real difference in Mehl et al., arXiv:2010.07168). So a metal's formation energy can be about 0.1 eV too high for each Sn atom, as our fit to measured intermetallics also finds, with a wide scatter. That changes its energy above the hull only where elemental Sn is a competing phase."], "structure": {"cell": {"a": 6.427, "b": 6.282, "c": 6.493, "beta": 113.56}, "sites": [["Rh", "4e", 0.2047, 0.017, 0.1974], ["Sn", "4e", 0.3555, 0.6343, 0.1228], ["As", "4e", 0.153, 0.131, 0.8268]], "relaxed_in": "r²SCAN", "before_relaxation": {"source": "a calculated one from the Alexandria database", "space_group": "P2_1/c", "cell": {"a": 6.497, "b": 6.319, "c": 6.569, "beta": 114.44}, "sites": [["Rh", "4e", 0.2046, 0.0186, 0.1972], ["Sn", "4e", 0.3543, 0.6369, 0.1219], ["As", "4e", 0.1535, 0.1286, 0.8255]]}}, "values": {"formation_energy_eV_per_atom": -0.413, "energy_above_hull_meV_per_atom": 74, "cohesive_energy_eV_per_atom": 4.27, "band_gap_eV": 0.0, "states_at_fermi_level_per_eV_per_atom": 0.42, "unenhanced_sommerfeld_coefficient_mJ_per_K2_per_mol_of_atoms": 0.99, "density_g_per_cm3": 8.2, "volume_Å3_per_atom": 20.02, "magnetic_order": "none", "formation_energy_with_spin_orbit_eV_per_atom": -0.411, "band_gap_with_spin_orbit_eV": 0.0, "states_at_fermi_level_with_spin_orbit_per_eV_per_atom": 0.42, "dimensions_of_bonding": 3, "is_polar": false, "nearest_neighbours_Å": {"Rh–As": 2.4, "Rh–Sn": 2.69}, "neighbours": {"Rh": "3 As (1 at 2.40, 1 at 2.43 and 1 at 2.44 Å), 3 Sn (1 at 2.69 and 2 at 2.71 Å) and 1 Rh at 2.85 Å", "Sn": "3 Rh (1 at 2.69 and 2 at 2.71 Å), 3 As (1 at 2.76, 1 at 3.38 and 1 at 3.40 Å) and 1 Sn at 3.35 Å [4 more As at 3.62 to 3.72 Å]", "As": "3 Rh (1 at 2.40, 1 at 2.43 and 1 at 2.44 Å) and 3 Sn (1 at 2.76, 1 at 3.38 and 1 at 3.40 Å)"}, "lowest_mixture_of_other_formulas": [{"formula": "RhAs2", "space_group": "P2_1/c", "share_of_atoms": 0.5, "formation_energy_eV_per_atom": -0.568, "structure_is_from": "the Materials Project"}, {"formula": "RhSn2", "space_group": "Fm-3m", "share_of_atoms": 0.5, "formation_energy_eV_per_atom": -0.407, "structure_is_by_analogy": true}], "energy_above_that_mixture_meV_per_atom": 74}, "notes_on_the_results": {"notes": ["Through its 3 As, Rh shares an edge with 1 Rh, and corners with 4 Rh (Rh–As–Rh 126 to 129°) and 9 Sn. Through its 3 As, Sn shares an edge with 1 Sn, and corners with 9 Rh and 4 Sn (Sn–As–Sn 73 to 128°).", "No lower state came from starting with parallel or opposed spins."]}, "run_times": {"relaxation_and_ground_state": ["The learned potential PET-MAD, first guess at the structure, which DFT may not use (12 atoms): 11 s on 4 vCPUs (AMD EPYC).", "r²SCAN single point, 3 runs (12 atoms): from 16 s (150 k-points, light settings) to 30 s (40 k-points, spin-polarised) on 4 vCPUs (Intel Xeon), summing to 66 s.", "r²SCAN single point, 9 runs: from 10 s (24 atoms, 72 k-points, spin-polarised, light settings) to 26 s (12 atoms, 150 k-points, spin-polarised, light settings) on 16 vCPUs, summing to 2.7 min.", "r²SCAN relaxation, 2 runs (12 atoms): 31 s (392 k-points, 5 steps) and 36 s (180 k-points, 7 steps) on 16 vCPUs (Intel Xeon).", "r²SCAN single point with band energies (12 atoms, 192 k-points, bands at 281 k-points): 32 s on 16 vCPUs (Intel Xeon).", "r²SCAN single point with density of states (12 atoms, 80 k-points, 640-point k-mesh for the density of states): 21 s on 16 vCPUs (Intel Xeon).", "r²SCAN+SOC single point with density of states (12 atoms, 80 k-points, 640-point k-mesh for the density of states): 73 s on 16 vCPUs (Intel Xeon).", "Together these used 1.7 vCPU-hours."]}}